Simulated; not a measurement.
{"formula": "Rb2NaBiCl6", "space_group": "P2_1/c", "property": "spin–orbit splittings at the band edges", "method": {"name": "r²SCAN with spin–orbit coupling", "program": "dft", "known_error": "In our tests on 11 semiconductors with no atom heavier than tellurium, r²SCAN's split-off energies were typically 5% under the measured ones (in Carrier and Wei, arXiv:cond-mat/0403409), while its gaps are usually too narrow, and its spin splittings have had only one test against measurement (Sakano et al., arXiv:1205.3005)."}, "notes": ["The bands, and so the gap, were made self-consistent with spin–orbit coupling, with no atom moved.", "The crystal has an inversion, which with time reversal keeps every level twofold, so no band's spins are split.", "The remaining notes are on the crystal's structure and ground state.", "Without spin–orbit coupling, the gap in r²SCAN+rVV10 of a compound of Pb, Bi or Po can be far wider than the real one, as it is in PbTe and Bi₂Te₃.", "With spin–orbit coupling a gap in r²SCAN+rVV10 is usually too narrow, so it needn't be nearer the real one than the gap without."], "caution": "The crystal's structure or ground state is in some doubt; see the notes after the results.", "structure": {"cell": {"a": 7.317, "b": 7.653, "c": 12.843, "beta": 124.32}, "sites": [["Rb", "4e", 0.2293, 0.0663, 0.7498], ["Na", "2a", 0, 0, 0], ["Bi", "2d", 0.5, 0, 0.5], ["Cl", "4e", 0.1574, 0.197, 0.4594], ["Cl", "4e", 0.2671, 0.7032, 0.4612], ["Cl", "4e", 0.3296, 0.0121, 0.2509]], "relaxed_in": "r²SCAN+rVV10", "starting_structure": "a calculated one from the Alexandria database"}, "values": {"r²SCAN_gap_without_the_coupling_eV": 4.33, "r²SCAN_gap_with_the_coupling_eV": 3.32, "valence_top_at": "Γ", "conduction_bottom_at": "Γ", "valence_spin_splitting_meV": 0, "valence_spin_splitting_coefficient_α_eV_Å": 0, "conduction_spin_splitting_meV": 0, "conduction_spin_splitting_coefficient_α_eV_Å": 0}, "ground_state": {"method": "r²SCAN+rVV10", "program": "dft", "energy_above_hull_meV_per_atom": 8, "magnetic_order": "none"}, "notes_on_the_results": {"notes": ["Without the coupling, neither edge is a threefold level that lies clear of the other bands, so no split-off energy is given.", "The remaining notes are on the crystal's structure and ground state.", "Learned potentials relaxed some other structures of this formula and put them higher, and DFT didn't calculate them, so one may still be lower."]}, "run_times": {"this_property": ["r²SCAN single point (20 atoms, 24 k-points): 23 s on 4 vCPUs (Intel Xeon).", "r²SCAN single point (20 atoms, 72 k-points): 15 s on 16 vCPUs (Intel Xeon).", "r²SCAN single point with band energies, 3 runs (20 atoms, 24 k-points): from 11 s (bands at 21 k-points) to 15 s (bands at 54 k-points) on 16 vCPUs (Intel Xeon), summing to 39 s.", "r²SCAN+SOC single point with band energies (20 atoms, 24 k-points, with a search for the band edges over many further k-points): 37 s on 16 vCPUs (Intel Xeon).", "Together these used 26 vCPU-minutes."]}}